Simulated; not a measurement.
{"formula": "Ba2GaNbO6", "space_group": "Fm-3m", "property": "lattice thermal conductivity", "of": {"temperature_K": 300}, "method": {"name": "the phonons' Boltzmann equation with three-phonon, four-phonon and isotope scattering, and wave-like tunnelling between branches, on forces from r²SCAN", "program": "The DFT code, phono3py 4.13 and FourPhonon 1.3, with our own scripts for the force constants", "known_error": "In our test of r²SCAN near 300 K on 44 crystals that are bonded in three dimensions, it lay typically 13% above single crystals' measured values and 50% above polycrystals', and one in ten was off by a factor of 2."}, "notes": ["The crystal is taken as perfectly ordered, and any mixing of its elements on one kind of site, as in a solid solution, would usually lower the conductivity, and greatly if their masses differ widely.", "The conductivity is a mean over directions, for the perfect lattice as it is at 0 K, whether or not that survives to this temperature.", "The force constants were fitted to the forces in 52 randomly displaced supercells, with Born charges found by perturbation theory with r²SCAN.", "The strongest bonds set the cubic forces' share, which says little of a loosely held atom.", "The carriers' medians are weighted by the heat that each mode carries, and that of the free path needn't be the product of the other two. These medians follow whichever modes still carry the heat, so more scattering can raise them.", "Branches are counted from the lowest at each wavevector.", "The phonons' mesh has 729 wavevectors, and a listed mode's share of the heat is that of all its equivalent wavevectors together. The modes nearest Γ also stand for the longer waves that the mesh misses, so their shares, and those of the lowest frequencies, depend on the mesh.", "Tunnelling between branches is in the conductivity, and is left out of the shares of the heat and of the medians.", "Wavevectors q are in the reciprocal axes of the conventional cell.", "The remaining notes are on the crystal's structure and ground state.", "In a wide-gap oxide of Ti, V, Nb, Ta, Mo or W, the gap in r²SCAN is typically 0 to 15% below the measured edge of absorption, by our tests."], "values": {"conductivity_W_per_m_K": 7.2, "isotopically_pure_conductivity_W_per_m_K": 7.3, "conductivity_in_100_nm_grains_W_per_m_K": 5.0, "frequency_below_which_heat_is_carried_in_100_nm_grains_cm-1": {"50%": 112, "90%": 321}, "percent_of_heat_by_the_lowest_three_branches_in_100_nm_grains": 50, "lattice_thermal_diffusivity_mm2_per_s": 2.8, "isochoric_heat_capacity_MJ_per_m3_K": 2.58, "heat_carriers": {"median_free_path_nm": 26, "median_speed_km_per_s": 3.3, "median_lifetime_ps": 7.7, "percent_of_heat_capacity_that_carries_half_the_heat": 1.0}, "frequency_below_which_heat_is_carried_cm-1": {"50%": 79, "90%": 278}, "percent_of_heat_by_frequency_cm-1": {"0 to 50": 17, "50 to 100": 46, "100 to 150": 7, "150 to 200": 11, "200 to 250": 5, "250 to 300": 5, "300 to 350": 3, "over 350": 5}, "percent_of_heat_by_branch": {"1": 17, "2": 23, "3": 25, "4": 1, "5": 2, "6": 2, "7 to 30": 30}, "modes_that_carry_the_most_heat": [{"branch": 3, "at": "q = (1/9, 1/9, 1/9)", "equivalent_wavevectors": 8, "frequency_cm-1": 54, "speed_km_per_s": 6.6, "lifetime_ps": 33, "percent_of_heat": 13.0}, {"branch": 2, "at": "q = (2/9, 0, 0)", "equivalent_wavevectors": 6, "frequency_cm-1": 37, "speed_km_per_s": 3.8, "lifetime_ps": 64, "percent_of_heat": 6.0}, {"branch": 1, "at": "q = (2/9, 0, 0)", "equivalent_wavevectors": 6, "frequency_cm-1": 37, "speed_km_per_s": 3.8, "lifetime_ps": 64, "percent_of_heat": 6.0}, {"branch": 2, "at": "q = (2/9, 2/9, 0)", "equivalent_wavevectors": 12, "frequency_cm-1": 52, "speed_km_per_s": 3.5, "lifetime_ps": 33, "percent_of_heat": 4.4}, {"branch": 3, "at": "q = (1/3, 1/9, 1/9)", "equivalent_wavevectors": 24, "frequency_cm-1": 93, "speed_km_per_s": 5.1, "lifetime_ps": 7.8, "percent_of_heat": 4.0}, {"branch": 3, "at": "q = (2/9, 2/9, 0)", "equivalent_wavevectors": 12, "frequency_cm-1": 83, "speed_km_per_s": 5.6, "lifetime_ps": 10, "percent_of_heat": 3.5}, {"branch": 2, "at": "q = (1/3, 1/9, 1/9)", "equivalent_wavevectors": 24, "frequency_cm-1": 57, "speed_km_per_s": 3.3, "lifetime_ps": 15, "percent_of_heat": 3.2}, {"branch": 1, "at": "q = (1/9, 1/9, 1/9)", "equivalent_wavevectors": 8, "frequency_cm-1": 27, "speed_km_per_s": 3.3, "lifetime_ps": 22, "percent_of_heat": 2.2}], "heat_capacity_weighted_anharmonic_linewidth_percent_of_frequency": 2.5, "cubic_forces_at_classical_thermal_displacements_percent_of_harmonic": 14, "four_phonon_percent_of_heat_carrying_phonons_scattering": 6, "tunnelling_percent_of_conductivity": 7}, "structure": {"cell": {"a": 8.064}, "sites": [["Ba", "8c", 0.25, 0.25, 0.25], ["Ga", "4a", 0, 0, 0], ["Nb", "4b", 0.5, 0.5, 0.5], ["O", "24e", 0.2516, 0, 0]], "relaxed_in": "r²SCAN", "starting_structure": "a calculated one from the Alexandria database"}, "ground_state": {"method": "r²SCAN", "program": "dft", "energy_above_hull_meV_per_atom": 0, "magnetic_order": "none"}, "notes_on_the_results": {"notes": ["The conductivity would be 6% higher without four-phonon scattering, and 1% higher in the relaxation-time approximation.", "Our own correction for the longest sound waves, which phono3py's mesh samples poorly, gives 14% of the conductivity.", "The grains' walls are taken to scatter every phonon. The conductivity in grains includes 0.47 W/(m K) of tunnelling, which was calculated again with the walls' scattering added to the modes' widths.", "Tunnelling isn't calculated again for the mean values without four-phonon scattering and with one isotope of each element, but is held at 0.47 W/(m K).", "By the fitted force constants, the lowest optical mode at Γ is 131 cm⁻¹, with 100% of its kinetic energy on Ba; and the lowest mode of the waves that double the cell, at L, is 93 cm⁻¹, moving the atoms mostly across the wavevector, with 79% of its kinetic energy on Ba and 14% on Nb. A mode can be low because its atoms are heavy, so these shares needn't show which atom is held most loosely.", "A separate calculation of its harmonic spectrum, by frozen waves, found no imaginary mode at its own wavevectors."]}, "run_times": {"this_property": ["Drawing of randomly displaced supercells: 1 s on 4 vCPUs (AMD EPYC).", "r²SCAN single point, 40 runs: from 11 s (30 atoms, 9 k-points) to 25 s (40 atoms, 12 k-points) on 4 vCPUs (AMD EPYC), summing to 13 min.", "r²SCAN single point, 16 runs (50 atoms): from 7 s to 11 s (both of those: 9 k-points) on 16 vCPUs (AMD EPYC), summing to 2.4 min.", "r²SCAN DFPT permittivity and Born charges with their ground state (10 atoms, 4×4×4 k-mesh, further k-points of its own for the field's response): 11 s on 4 vCPUs (AMD EPYC).", "phono3py and FourPhonon, phonon Boltzmann transport with three-phonon scattering and randomly sampled four-phonon processes, after a fit of force constants to given forces (10 atoms, 729 three-phonon q-points): 48 s on 16 vCPUs (AMD EPYC).", "Together these used 1.7 vCPU-hours."]}}